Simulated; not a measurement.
{"formula": "ZrTiO4", "space_group": "I4_1md", "property": "electric field gradients and quadrupole couplings", "method": {"name": "r²SCAN", "program": "dft", "known_error": "In our tests on 74 crystals, 83 quadrupole couplings of various elements lay typically 10% from the measured ones, and within 25% four times in five, though small ones can be far off."}, "notes": ["The gradients are for atoms at rest. Vzz is the tensor's principal value of largest size. A coupling is the size of eQVzz/h, for the isotope's tabulated quadrupole moment Q (Stone, IAEA, INDC(NDS)-0833, 2021). A site's number counts its element's sites in the structure's order.", "The remaining notes are on the crystal's structure and ground state.", "The gap in r²SCAN is typically 20 to 30% too narrow, by our tests."], "caution": "Some of these results are doubtful; see the notes after them.", "values": {"sites": {"Zr": {"Vzz_1e21_V_per_m2": 9.59, "asymmetry": 0.26, "isotope": "91Zr", "quadrupole_coupling_size_MHz": 40.8, "highest_NQR_line_MHz": 12.1}, "Ti": {"Vzz_1e21_V_per_m2": 3.91, "asymmetry": 0.59, "Vzz_axis": "at right angles to c (towards a neighbouring O)", "isotope": "49Ti", "quadrupole_coupling_size_MHz": 23.4, "highest_NQR_line_MHz": 4.82}, "O1": {"Vzz_1e21_V_per_m2": 1.81, "asymmetry": 0.98, "isotope": "17O", "quadrupole_coupling_size_MHz": 1.12, "highest_NQR_line_MHz": 0.298}, "O2": {"Vzz_1e21_V_per_m2": 2.88, "asymmetry": 0.22, "isotope": "17O", "quadrupole_coupling_size_MHz": 1.78, "highest_NQR_line_MHz": 0.53}}}, "structure": {"cell": {"a": 6.696, "c": 6.219}, "sites": [["Zr", "4a", 0, 0, 0], ["Ti", "4a", 0, 0, 0.4996], ["O", "8b", 0, 0.1915, 0.2669], ["O", "8b", 0, 0.1964, 0.7361]], "relaxed_in": "r²SCAN", "starting_structure": "a calculated one from the Alexandria database"}, "ground_state": {"method": "r²SCAN", "program": "dft", "energy_above_hull_meV_per_atom": 63, "magnetic_order": "none"}, "notes_on_the_results": {"notes": ["Where the asymmetry is near 1, Vzz's sign and axis say little.", "The remaining notes are on the crystal's structure and ground state.", "Another structure of this formula, one from Alexandria in space group P2/c, lies 59 meV per atom below the crystal."]}, "run_times": {"this_property": ["r²SCAN single point with electric field gradients (12 atoms, 256 k-points): 11 s on 4 vCPUs (AMD EPYC)."]}}